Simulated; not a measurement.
{"formula": "Bi2O3", "space_group": "Pccn", "property": "point defect", "of": {"defect": "C on O's site", "site": ["O", "8e", 0.1256, 0.0575, 0.8343]}, "method": {"name": "DD-RSH-CAM supercell at one k-point, with the atoms held where r²SCAN left them after a search in PBEsol, and corrected for its size", "program": "VASP 6.6.1, with our DFT code for the band gap and the permittivities, and pydefect 0.10.1 for the correction", "known_error": "Four deep acceptors' levels were 0.4 to 1.2 eV deeper than measured."}, "notes": ["VASP then ran DD-RSH-CAM on seven of the defect's structures and on the perfect cell, with the atoms held. Those are the states that were stable in r²SCAN or might become so, and the hybrid hasn't tested any other charge. The valence-band top is the perfect cell's highest level, moved by r²SCAN's step from its k-point to the true top, and the gap of 3.9 eV is DD-RSH-CAM's by our DFT code. These values leave out spin–orbit coupling, which narrows the ground state's gap by 0.09 eV. DD-RSH-CAM's share of exact exchange falls from 100% at short range to 20% at long range, which is the inverse of the crystal's electronic permittivity, and is half way between at 0.4 Å.", "In our tests on nine oxides of Zn, Cd or main-group metals, DD-RSH-CAM's gap was always wider than the measured one, by 0.7 eV on average. So this gap may be too wide, and levels may lie nearer one edge or both than is given."], "caution": "Some of these results are doubtful; see the notes after them.", "structure": {"cell": {"a": 5.118, "b": 12.689, "c": 5.602}, "sites": [["Bi", "8e", 0.0418, 0.1261, 0.1823], ["O", "4c", 0.25, 0.25, 0.4902], ["O", "8e", 0.1256, 0.0575, 0.8343]], "relaxed_in": "r²SCAN", "starting_structure": "a measured one from the Crystallography Open Database"}, "values": {"host_band_gap_eV": 3.95, "stable_charges": [4, -2], "further_charges_may_be_stable": true, "transition_levels": [{"charges": "+4/-2", "above_valence_band_eV": 3.09, "below_conduction_band_eV": 0.86}]}, "ground_state": {"method": "r²SCAN", "program": "our DFT code", "energy_above_hull_meV_per_atom": 0, "magnetic_order": "none"}, "notes_on_the_results": {"notes": ["Charges from +4 to −2 were calculated, in a supercell of 80 atoms whose images lie 11.2 Å apart. There, at one mean-value k-point, away from Γ, VASP relaxed 21 defect structures with PBEsol, and then, with r²SCAN, the best at each charge that the defect held. A relaxation stops, often at its first step in the second functional, once it is predicted to gain under 4 meV more in the first or 8 meV in the second, and that gain is counted. One that runs out of steps may have up to 50 meV left. The size correction (after Kumagai and Oba) uses a static permittivity of 15 to 63 by axis. Of two sites it is on the one that is lowest at a charge of −2, by 0.64 eV in PBEsol. Its other charges were started only there, and on another site its levels may differ.", "As the Fermi level rises through the gap, the defect's charge goes from +4 to −2. (+4/−2) lies 3.09 eV above the valence-band top and 0.86 eV below the conduction-band bottom. It takes more than one electron at once (negative U), and there the charge +3 lies 0.08 eV higher, +2 lies 0.30 eV higher, +1 lies 0.10 eV higher, 0 lies 0.40 eV higher and −1 lies 0.39 eV higher.", "Counting from the valence-band top, the study from r²SCAN's energies, in HSE06's gap of 3.3 eV, has (+4/−2) at 2.39 eV. That puts (+4/−2) 0.88 eV below HSE06's conduction-band bottom.", "At a charge of −2, it has 3 Bi at 2.19 to 2.25 Å, where O had 3 Bi at 2.09 to 2.48 Å, and lies 0.4 Å off the site. At a charge of +4, it has 2 O at 1.28 Å, where O had 3 Bi at 2.09 to 2.48 Å (of which 3 Bi are now 2.36 to 3.92 Å away), and lies 1.4 Å off the site, and 2 O atoms have moved 1.3 to 1.4 Å towards the defect's site.", "At a charge of +4, DD-RSH-CAM leaves a force of 2.6 eV/Å, net of any in the perfect cell, on an atom, so that state might gain up to some tenths of an eV by relaxing.", "No charge more positive than +4 was calculated, though it may reach one, so a level may be missing. Only the nearest neighbours are listed, so longer bonds may be left out.", "Another form of this crystal is 3 meV per atom lower, so this one may be unstable to a distortion that this supercell can't hold.", "The remaining notes are on the crystal's structure and ground state.", "Without spin–orbit coupling, a wide gap in r²SCAN of an oxide of Bi is typically within about 10% of the measured edge of absorption."]}, "run_times": {"this_property": ["Our DFT code, r²SCAN DFPT permittivity and Born charges with their ground state (20 atoms, 48 k-points, further k-points of its own for the field's response): 35 s on 16 vCPUs (AMD EPYC).", "Our DFT code, RPA@r²SCAN dielectric matrix at one q-point with its ground state (20 atoms, 2 k-points, 1,518 empty bands, 150 eV screening cutoff): 40 s on 16 vCPUs (AMD EPYC).", "Our DFT code, DD-RSH-CAM single point (20 atoms, 24 k-points): 1.7 min on 16 vCPUs (AMD EPYC).", "Our DFT code, r²SCAN single point (20 atoms, 24 k-points): 14 s on 4 vCPUs (AMD EPYC).", "Our DFT code, HSE06 single point (20 atoms, 24 k-points): 51 s on 16 vCPUs (AMD EPYC).", "Our DFT code, r²SCAN single point with band energies (20 atoms, 64 k-points, bands at 4 k-points): 18 s on 4 vCPUs (AMD EPYC).", "Our DFT code, r²SCAN DFPT Γ-point phonons, permittivity and Born charges with their ground state (20 atoms, 48 k-points, further k-points of its own for the field's response): 1.7 min on 16 vCPUs (AMD EPYC).", "Our DFT code, r²SCAN DFPT Γ-point phonons with their ground state (20 atoms, 168 k-points): 2.4 min on 16 vCPUs (AMD EPYC).", "pydefect, finite-size charge corrections, 30 runs: 2 to 4 s each on 4 vCPUs, summing to 78 s.", "Its runs, timed or not, include those on the perfect crystal, and the semilocal search for the defect's structures."]}}